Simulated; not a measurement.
{"formula": "HoMn2", "space_group": "Fd-3m", "property": "altermagnetism and spin splitting", "method": {"name": "r²SCAN", "program": "our DFT code", "known_error": "Its classing of a given order agreed with a second analysis for all 137 antiferromagnets in our tests, so it is as sure as the calculated order and structure."}, "notes": ["The class leaves out the moments of the 4f electrons that are held in the core, and so holds only while those have no order of their own.", "The remaining notes are on the crystal's structure and ground state.", "Ho is calculated as trivalent, with its 4f electrons held in the core, so their moment and levels are left out. Its PAW file is pslibrary's, regenerated with an added f projector that was set by agreement with VASP.", "r²SCAN can give a metal moments that are too large, or that the real one lacks, and can choose the wrong order.", "r²SCAN's large moments on Mn made several metals' volumes over 5% too large in our tests."], "caution": "The crystal's structure or ground state is in some doubt; see the notes after the results.", "structure": {"origin_choice": 2, "cell": {"a": 7.783}, "sites": [["Ho", "8a", 0.125, 0.125, 0.125], ["Mn", "16d", 0.5, 0.5, 0.5]], "relaxed_in": "r²SCAN", "starting_structure": "a measured one from the Crystallography Open Database"}, "values": {"is_altermagnet_without_4f_moments": false, "largest_spin_moment_within_a_sphere_without_4f_moments_μB": 3.83, "best_other_order_less_best_altermagnet_meV_per_magnetic_atom": -25}, "ground_state": {"method": "r²SCAN", "program": "our DFT code", "energy_above_hull_meV_per_atom": 0, "magnetic_order_without_4f_moments": "antiferromagnetic"}, "notes_on_the_results": {"notes": ["In the calculated order, spins are opposed in 2/3 of the Mn–Mn pairs at 2.75 Å. The real crystal's pattern can be another.", "It isn't an altermagnet, since a translation takes one spin's atoms to the other's, which makes the two spins' bands the same at every k-point. Of the orders that were searched, the best altermagnet lies 25 meV per Mn higher. That compares the best order of each sort on the structure and k-points of the search's rougher runs, and so leaves out what each gains by relaxing.", "The remaining notes are on the crystal's structure and ground state.", "Its volume ends 14% larger than in the measured structure from which it began, which is beyond the usual error.", "In its magnetic order, a distortion strains the crystal by up to 0.8% and shifts atoms by up to 0.07 Å, which is averaged out in the structure that is given."]}}